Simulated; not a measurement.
{"formula": "MgB2C2", "space_group": "Cmce", "property": "infrared spectrum", "method": {"name": "r²SCAN, from the harmonic vibrations at Γ and the Born charges", "program": "dft", "known_error": "In our tests of r²SCAN on 200 measured infrared and Raman lines of 41 crystals, half of the frequencies were within 1.6% and nine in ten within 7%, soft ones worst, but no intensity was compared with a measurement."}, "notes": ["By symmetry, the optical modes are 15Ag + 15B1g + 13B2g + 17B3g, seen in Raman spectra alone; 17B1u + 15B2u + 13B3u, seen in infrared spectra alone; and 12Au, seen in neither.", "Only a few kinds of bond are examined in naming a mode's motion, so it may also stretch others.", "The lines are at their harmonic, transverse frequencies. Stability away from Γ wasn't calculated. Intensities are areas, averaged over directions and for a mole of the formula as it's written. A relative one has the largest as 100, and is null where symmetry forbids the line. Brackets give the direction of the field that is absorbed. Only the main shares of the kinetic energy are given.", "The remaining notes are on the crystal's structure and ground state.", "The gap in r²SCAN is typically 20 to 30% too narrow, by our tests."], "caution": "Some of these results are doubtful; see the notes after them.", "structure": {"cell": {"a": 10.881, "b": 9.429, "c": 7.413}, "sites": [["Mg", "8d", 0.1523, 0, 0], ["Mg", "8f", 0, 0.221, 0.4893], ["B", "8e", 0.25, 0.0941, 0.25], ["B", "8f", 0, 0.0883, 0.2242], ["B", "16g", 0.1278, 0.1592, 0.7448], ["C", "8e", 0.25, 0.4267, 0.25], ["C", "8f", 0, 0.0795, 0.7696], ["C", "16g", 0.1245, 0.1746, 0.2238]], "relaxed_in": "r²SCAN", "starting_structure": "a calculated one from the Materials Project"}, "values": {"infrared_active_lines": 45, "strongest_line_cm-1": 1186, "its_intensity_km_per_mol": 2193, "total_intensity_km_per_mol": 5769, "highest_polar_longitudinal_frequency_cm-1": 1302, "lines": [{"frequency_cm-1": 111, "symmetry": "B1g", "relative_intensity": null, "raman_active": true, "kinetic_energy": "C 47%, B 42%"}, {"frequency_cm-1": 128, "symmetry": "Ag", "relative_intensity": null, "raman_active": true, "kinetic_energy": "C 49%, B 44%"}, {"frequency_cm-1": 174, "symmetry": "B1g", "relative_intensity": null, "raman_active": true, "kinetic_energy": "Mg 65%, C 18%, B 17%"}, {"frequency_cm-1": 181, "symmetry": "B2g", "relative_intensity": null, "raman_active": true, "kinetic_energy": "Mg 97%"}, {"frequency_cm-1": 189, "symmetry": "Au", "relative_intensity": null, "raman_active": false, "kinetic_energy": "Mg 98%"}, {"frequency_cm-1": 190, "symmetry": "B3g", "relative_intensity": null, "raman_active": true, "kinetic_energy": "Mg 92%"}, {"frequency_cm-1": 192, "symmetry": "B1u (∥ c)", "relative_intensity": 0, "raman_active": false, "kinetic_energy": "Mg 93%"}, {"frequency_cm-1": 195, "symmetry": "Ag", "relative_intensity": null, "raman_active": true, "kinetic_energy": "Mg 65%, C 20%"}, {"frequency_cm-1": 195, "symmetry": "B3u (∥ a)", "relative_intensity": 2, "raman_active": false, "kinetic_energy": "Mg 65%, C 18%, B 17%"}, {"frequency_cm-1": 213, "symmetry": "B1g", "relative_intensity": null, "raman_active": true, "kinetic_energy": "Mg 74%, C 18%"}, {"frequency_cm-1": 227, "symmetry": "Ag", "relative_intensity": null, "raman_active": true, "kinetic_energy": "Mg 74%"}, {"frequency_cm-1": 228, "symmetry": "B1g", "relative_intensity": null, "raman_active": true, "kinetic_energy": "Mg 73%"}, {"frequency_cm-1": 231, "symmetry": "B2u (∥ b)", "relative_intensity": 5, "raman_active": false, "kinetic_energy": "Mg 63%, C 19%, B 17%"}, {"frequency_cm-1": 235, "symmetry": "B3u (∥ a)", "relative_intensity": 3, "raman_active": false, "kinetic_energy": "Mg 76%"}, {"frequency_cm-1": 243, "symmetry": "Au", "relative_intensity": null, "raman_active": false, "kinetic_energy": "Mg 98%"}, {"frequency_cm-1": 254, "symmetry": "B1u (∥ c)", "relative_intensity": 0, "raman_active": false, "kinetic_energy": "Mg 86%"}, {"frequency_cm-1": 255, "symmetry": "B2u (∥ b)", "relative_intensity": 0, "raman_active": false, "kinetic_energy": "C 58%, B 24%, Mg 19%"}, {"frequency_cm-1": 259, "symmetry": "B3g", "relative_intensity": null, "raman_active": true, "kinetic_energy": "Mg 87%"}, {"frequency_cm-1": 268, "symmetry": "Ag", "relative_intensity": null, "raman_active": true, "kinetic_energy": "Mg 95%"}, {"frequency_cm-1": 272, "symmetry": "B1u (∥ c)", "relative_intensity": 0, "raman_active": false, "kinetic_energy": "Mg 64%, C 26%"}, {"frequency_cm-1": 276, "symmetry": "B2g", "relative_intensity": null, "raman_active": true, "kinetic_energy": "Mg 89%"}, {"frequency_cm-1": 282, "symmetry": "B2u (∥ b)", "relative_intensity": 0, "raman_active": false, "kinetic_energy": "Mg 90%"}, {"frequency_cm-1": 305, "symmetry": "B3u (∥ a)", "relative_intensity": 0, "raman_active": false, "kinetic_energy": "C 68%, B 23%"}, {"frequency_cm-1": 313, "symmetry": "B3g", "relative_intensity": null, "raman_active": true, "kinetic_energy": "Mg 60%, C 24%, B 16%"}, {"frequency_cm-1": 324, "symmetry": "Ag", "relative_intensity": null, "raman_active": true, "kinetic_energy": "C 58%, Mg 24%, B 18%"}, {"frequency_cm-1": 330, "symmetry": "B2u (∥ b)", "relative_intensity": 0, "raman_active": false, "kinetic_energy": "Mg 82%"}, {"frequency_cm-1": 332, "symmetry": "B2g", "relative_intensity": null, "raman_active": true, "kinetic_energy": "C 56%, Mg 33%"}, {"frequency_cm-1": 334, "symmetry": "B3g", "relative_intensity": null, "raman_active": true, "kinetic_energy": "Mg 43%, C 34%, B 23%"}, {"frequency_cm-1": 350, "symmetry": "B1u (∥ c)", "relative_intensity": 7, "raman_active": false, "kinetic_energy": "Mg 50%, C 45%"}, {"frequency_cm-1": 351, "symmetry": "B3g", "relative_intensity": null, "raman_active": true, "kinetic_energy": "C 87%"}, {"frequency_cm-1": 371, "symmetry": "B2g", "relative_intensity": null, "raman_active": true, "kinetic_energy": "Mg 74%, C 21%"}, {"frequency_cm-1": 373, "symmetry": "B1g", "relative_intensity": null, "raman_active": true, "kinetic_energy": "C 61%, Mg 22%, B 17%"}, {"frequency_cm-1": 378, "symmetry": "B2u (∥ b)", "relative_intensity": 3, "raman_active": false, "kinetic_energy": "C 63%, B 21%, Mg 16%"}, {"frequency_cm-1": 378, "symmetry": "Au", "relative_intensity": null, "raman_active": false, "kinetic_energy": "C 84%"}, {"frequency_cm-1": 396, "symmetry": "Ag", "relative_intensity": null, "raman_active": true, "kinetic_energy": "C 60%, Mg 30%"}, {"frequency_cm-1": 399, "symmetry": "B1u (∥ c)", "relative_intensity": 5, "raman_active": false, "kinetic_energy": "C 73%, Mg 19%"}, {"frequency_cm-1": 405, "symmetry": "B3u (∥ a)", "relative_intensity": 1, "raman_active": false, "kinetic_energy": "C 58%, B 29%"}, {"frequency_cm-1": 428, "symmetry": "B3g", "relative_intensity": null, "raman_active": true, "kinetic_energy": "C 77%"}, {"frequency_cm-1": 448, "symmetry": "B1u (∥ c)", "relative_intensity": 9, "raman_active": false, "kinetic_energy": "C 45%, Mg 41%"}, {"frequency_cm-1": 450, "symmetry": "B1g", "relative_intensity": null, "raman_active": true, "kinetic_energy": "Mg 49%, C 37%"}, {"frequency_cm-1": 453, "symmetry": "B2u (∥ b)", "relative_intensity": 0, "raman_active": false, "kinetic_energy": "Mg 92%"}, {"frequency_cm-1": 518, "symmetry": "B1g", "relative_intensity": null, "raman_active": true, "kinetic_energy": "B 52%, C 47%"}, {"frequency_cm-1": 518, "symmetry": "B3u (∥ a)", "relative_intensity": 0, "raman_active": false, "kinetic_energy": "B 51%, C 48%"}, {"frequency_cm-1": 519, "symmetry": "Au", "relative_intensity": null, "raman_active": false, "kinetic_energy": "B 52%, C 48%"}, {"frequency_cm-1": 525, "symmetry": "B2g", "relative_intensity": null, "raman_active": true, "kinetic_energy": "B 50%, C 47%"}, {"frequency_cm-1": 527, "symmetry": "Au", "relative_intensity": null, "raman_active": false, "kinetic_energy": "C 50%, B 49%"}, {"frequency_cm-1": 528, "symmetry": "B2g", "relative_intensity": null, "raman_active": true, "kinetic_energy": "C 50%, B 49%"}, {"frequency_cm-1": 531, "symmetry": "B1u (∥ c)", "relative_intensity": 0, "raman_active": false, "kinetic_energy": "B 55%, C 44%"}, {"frequency_cm-1": 532, "symmetry": "B3g", "relative_intensity": null, "raman_active": true, "kinetic_energy": "B 56%, C 44%"}, {"frequency_cm-1": 563, "symmetry": "B1u (∥ c)", "relative_intensity": 0, "raman_active": false, "kinetic_energy": "C 54%, B 46%"}, {"frequency_cm-1": 566, "symmetry": "B3g", "relative_intensity": null, "raman_active": true, "kinetic_energy": "C 54%, B 44%"}, {"frequency_cm-1": 681, "symmetry": "B2u (∥ b)", "relative_intensity": 0, "raman_active": false, "kinetic_energy": "B 59%, C 41%"}, {"frequency_cm-1": 681, "symmetry": "Ag", "relative_intensity": null, "raman_active": true, "kinetic_energy": "B 59%, C 41%"}, {"frequency_cm-1": 687, "symmetry": "B1g", "relative_intensity": null, "raman_active": true, "kinetic_energy": "B 60%, C 40%"}, {"frequency_cm-1": 688, "symmetry": "B3u (∥ a)", "relative_intensity": 0, "raman_active": false, "kinetic_energy": "B 60%, C 40%"}, {"frequency_cm-1": 689, "symmetry": "B1u (∥ c)", "relative_intensity": 0, "raman_active": false, "kinetic_energy": "B 73%, C 26%"}, {"frequency_cm-1": 689, "symmetry": "B2g", "relative_intensity": null, "raman_active": true, "kinetic_energy": "B 79%, C 20%"}, {"frequency_cm-1": 690, "symmetry": "B3g", "relative_intensity": null, "raman_active": true, "kinetic_energy": "B 72%, C 26%"}, {"frequency_cm-1": 691, "symmetry": "Au", "relative_intensity": null, "raman_active": false, "kinetic_energy": "B 78%, C 20%"}, {"frequency_cm-1": 695, "symmetry": "B3g", "relative_intensity": null, "raman_active": true, "kinetic_energy": "B 86%"}, {"frequency_cm-1": 706, "symmetry": "B1u (∥ c)", "relative_intensity": 0, "raman_active": false, "kinetic_energy": "B 81%, C 17%"}, {"frequency_cm-1": 736, "symmetry": "B3g", "relative_intensity": null, "raman_active": true, "kinetic_energy": "B 57%, C 42%"}, {"frequency_cm-1": 741, "symmetry": "B1u (∥ c)", "relative_intensity": 0, "raman_active": false, "kinetic_energy": "B 58%, C 38%"}, {"frequency_cm-1": 746, "symmetry": "Ag", "relative_intensity": null, "raman_active": true, "kinetic_energy": "B 71%, C 27%"}, {"frequency_cm-1": 747, "symmetry": "B2u (∥ b)", "relative_intensity": 1, "raman_active": false, "kinetic_energy": "B 70%, C 29%"}, {"frequency_cm-1": 747, "symmetry": "B3u (∥ a)", "relative_intensity": 3, "raman_active": false, "kinetic_energy": "B 70%, C 29%"}, {"frequency_cm-1": 748, "symmetry": "B1g", "relative_intensity": null, "raman_active": true, "kinetic_energy": "B 70%, C 29%"}, {"frequency_cm-1": 751, "symmetry": "Au", "relative_intensity": null, "raman_active": false, "kinetic_energy": "B 54%, C 46%"}, {"frequency_cm-1": 753, "symmetry": "B2g", "relative_intensity": null, "raman_active": true, "kinetic_energy": "B 52%, C 48%"}, {"frequency_cm-1": 765, "symmetry": "Au", "relative_intensity": null, "raman_active": false, "kinetic_energy": "C 52%, B 48%"}, {"frequency_cm-1": 767, "symmetry": "B2g", "relative_intensity": null, "raman_active": true, "kinetic_energy": "C 50%, B 48%"}, {"frequency_cm-1": 770, "symmetry": "B1u (∥ c)", "relative_intensity": 0, "raman_active": false, "kinetic_energy": "B 59%, C 40%"}, {"frequency_cm-1": 771, "symmetry": "B2u (∥ b)", "relative_intensity": 0, "raman_active": false, "kinetic_energy": "B 69%, C 30%"}, {"frequency_cm-1": 776, "symmetry": "B3g", "relative_intensity": null, "raman_active": true, "kinetic_energy": "B 58%, C 40%"}, {"frequency_cm-1": 777, "symmetry": "Ag", "relative_intensity": null, "raman_active": true, "kinetic_energy": "B 69%, C 29%"}, {"frequency_cm-1": 780, "symmetry": "B1g", "relative_intensity": null, "raman_active": true, "kinetic_energy": "B 59%, C 40%"}, {"frequency_cm-1": 782, "symmetry": "B3u (∥ a)", "relative_intensity": 0, "raman_active": false, "kinetic_energy": "B 58%, C 42%"}, {"frequency_cm-1": 828, "symmetry": "B1u (∥ c)", "relative_intensity": 3, "raman_active": false, "kinetic_energy": "B 52%, C 47%"}, {"frequency_cm-1": 831, "symmetry": "B2u (∥ b)", "relative_intensity": 0, "raman_active": false, "kinetic_energy": "C 51%, B 49%", "motion": "stretches B–C"}, {"frequency_cm-1": 834, "symmetry": "Ag", "relative_intensity": null, "raman_active": true, "kinetic_energy": "C 51%, B 49%", "motion": "stretches B–C"}, {"frequency_cm-1": 838, "symmetry": "B3g", "relative_intensity": null, "raman_active": true, "kinetic_energy": "B 50%, C 50%"}, {"frequency_cm-1": 861, "symmetry": "B3u (∥ a)", "relative_intensity": 0, "raman_active": false, "kinetic_energy": "C 52%, B 47%"}, {"frequency_cm-1": 865, "symmetry": "B1g", "relative_intensity": null, "raman_active": true, "kinetic_energy": "C 53%, B 46%"}, {"frequency_cm-1": 1015, "symmetry": "Ag", "relative_intensity": null, "raman_active": true, "kinetic_energy": "B 68%, C 32%", "motion": "stretches B–C"}, {"frequency_cm-1": 1015, "symmetry": "B1g", "relative_intensity": null, "raman_active": true, "kinetic_energy": "C 54%, B 46%", "motion": "stretches B–C"}, {"frequency_cm-1": 1018, "symmetry": "B2u (∥ b)", "relative_intensity": 0, "raman_active": false, "kinetic_energy": "C 62%, B 38%", "motion": "stretches B–C"}, {"frequency_cm-1": 1019, "symmetry": "Ag", "relative_intensity": null, "raman_active": true, "kinetic_energy": "C 73%, B 27%", "motion": "stretches B–C"}, {"frequency_cm-1": 1024, "symmetry": "B2u (∥ b)", "relative_intensity": 0, "raman_active": false, "kinetic_energy": "B 52%, C 47%", "motion": "stretches B–C"}, {"frequency_cm-1": 1025, "symmetry": "B3u (∥ a)", "relative_intensity": 0, "raman_active": false, "kinetic_energy": "C 54%, B 46%", "motion": "stretches B–C"}, {"frequency_cm-1": 1035, "symmetry": "Au", "relative_intensity": null, "raman_active": false, "kinetic_energy": "B 51%, C 49%", "motion": "stretches B–C"}, {"frequency_cm-1": 1040, "symmetry": "B2g", "relative_intensity": null, "raman_active": true, "kinetic_energy": "B 50%, C 50%", "motion": "stretches B–C"}, {"frequency_cm-1": 1061, "symmetry": "B2u (∥ b)", "relative_intensity": 0, "raman_active": false, "kinetic_energy": "B 52%, C 48%", "motion": "stretches B–C"}, {"frequency_cm-1": 1064, "symmetry": "B2g", "relative_intensity": null, "raman_active": true, "kinetic_energy": "B 51%, C 49%", "motion": "stretches B–C"}, {"frequency_cm-1": 1066, "symmetry": "Au", "relative_intensity": null, "raman_active": false, "kinetic_energy": "B 51%, C 49%", "motion": "stretches B–C"}, {"frequency_cm-1": 1066, "symmetry": "Ag", "relative_intensity": null, "raman_active": true, "kinetic_energy": "B 52%, C 48%", "motion": "stretches B–C"}, {"frequency_cm-1": 1075, "symmetry": "B1g", "relative_intensity": null, "raman_active": true, "kinetic_energy": "B 61%, C 38%", "motion": "stretches B–C"}, {"frequency_cm-1": 1077, "symmetry": "B3u (∥ a)", "relative_intensity": 5, "raman_active": false, "kinetic_energy": "B 62%, C 38%", "motion": "stretches B–C"}, {"frequency_cm-1": 1080, "symmetry": "B1u (∥ c)", "relative_intensity": 0, "raman_active": false, "kinetic_energy": "B 51%, C 49%", "motion": "stretches B–C"}, {"frequency_cm-1": 1084, "symmetry": "B3g", "relative_intensity": null, "raman_active": true, "kinetic_energy": "B 52%, C 48%", "motion": "stretches B–C"}, {"frequency_cm-1": 1107, "symmetry": "B2u (∥ b)", "relative_intensity": 5, "raman_active": false, "kinetic_energy": "B 51%, C 48%", "motion": "stretches B–C"}, {"frequency_cm-1": 1111, "symmetry": "Ag", "relative_intensity": null, "raman_active": true, "kinetic_energy": "C 51%, B 48%", "motion": "stretches B–C"}, {"frequency_cm-1": 1114, "symmetry": "B1g", "relative_intensity": null, "raman_active": true, "kinetic_energy": "C 57%, B 42%", "motion": "stretches B–C"}, {"frequency_cm-1": 1121, "symmetry": "B3u (∥ a)", "relative_intensity": 9, "raman_active": false, "kinetic_energy": "C 58%, B 42%", "motion": "stretches B–C"}, {"frequency_cm-1": 1131, "symmetry": "B3g", "relative_intensity": null, "raman_active": true, "kinetic_energy": "B 53%, C 47%", "motion": "stretches B–C"}, {"frequency_cm-1": 1131, "symmetry": "B1u (∥ c)", "relative_intensity": 0, "raman_active": false, "kinetic_energy": "B 53%, C 46%", "motion": "stretches B–C"}, {"frequency_cm-1": 1142, "symmetry": "Au", "relative_intensity": null, "raman_active": false, "kinetic_energy": "C 53%, B 47%", "motion": "stretches B–C"}, {"frequency_cm-1": 1154, "symmetry": "B2g", "relative_intensity": null, "raman_active": true, "kinetic_energy": "C 52%, B 48%", "motion": "stretches B–C"}, {"frequency_cm-1": 1181, "symmetry": "B1u (∥ c)", "relative_intensity": 2, "raman_active": false, "kinetic_energy": "C 53%, B 47%", "motion": "stretches B–C"}, {"frequency_cm-1": 1186, "symmetry": "B2u (∥ b)", "relative_intensity": 100, "raman_active": false, "kinetic_energy": "B 56%, C 44%", "motion": "stretches B–C"}, {"frequency_cm-1": 1188, "symmetry": "Ag", "relative_intensity": null, "raman_active": true, "kinetic_energy": "B 56%, C 44%", "motion": "stretches B–C"}, {"frequency_cm-1": 1193, "symmetry": "B3g", "relative_intensity": null, "raman_active": true, "kinetic_energy": "C 52%, B 48%", "motion": "stretches B–C"}, {"frequency_cm-1": 1203, "symmetry": "B3u (∥ a)", "relative_intensity": 94, "raman_active": false, "kinetic_energy": "B 52%, C 48%", "motion": "stretches B–C"}, {"frequency_cm-1": 1204, "symmetry": "B1g", "relative_intensity": null, "raman_active": true, "kinetic_energy": "B 52%, C 48%", "motion": "stretches B–C"}, {"frequency_cm-1": 1204, "symmetry": "B2g", "relative_intensity": null, "raman_active": true, "kinetic_energy": "B 53%, C 47%", "motion": "stretches B–C"}, {"frequency_cm-1": 1214, "symmetry": "Au", "relative_intensity": null, "raman_active": false, "kinetic_energy": "B 53%, C 47%", "motion": "stretches B–C"}, {"frequency_cm-1": 1219, "symmetry": "B3g", "relative_intensity": null, "raman_active": true, "kinetic_energy": "C 50%, B 49%", "motion": "stretches B–C"}, {"frequency_cm-1": 1228, "symmetry": "B1u (∥ c)", "relative_intensity": 0, "raman_active": false, "kinetic_energy": "B 51%, C 48%", "motion": "stretches B–C"}]}, "ground_state": {"method": "r²SCAN", "program": "dft", "energy_above_hull_meV_per_atom": 0, "magnetic_order": "none"}, "notes_on_the_results": {"notes": ["The second strongest line, at 1203 cm⁻¹, is 94% as strong as the strongest, so a small error could make them change places.", "The Born charges, as means over directions and each element's atoms, are 1.99 for Mg, 1.51 for B and −2.51 for C. A line's dipole needn't follow from the mean Born charges, since their principal values run from 1.45 to 2.71 for Mg, from 0.00 to 2.65 for B and from −3.35 to −1.21 for C."]}, "run_times": {"this_property": ["r²SCAN DFPT Γ-point phonons, permittivity and Born charges with their ground state (40 atoms, 72 k-points, further k-points of its own for the field's response): 3.1 min on 16 vCPUs (AMD EPYC)."]}}